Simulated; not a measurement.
{"formula": "InP2S6", "space_group": "R3", "property": "lattice thermal conductivity", "of": {"temperature_K": 300}, "method": {"name": "the phonons' Boltzmann equation with three-phonon, four-phonon and isotope scattering but none by electrons or spins, and wave-like tunnelling between branches, on forces from r²SCAN+rVV10", "program": "The DFT code, phono3py 4.13 and FourPhonon 1.3, with our own scripts for the force constants", "known_error": "In our test on six metals, against the lattice's part in published calculations that have the electrons' scattering, three came within 15% and three were about 2 to 4 times too high, and four carbides and nitrides that we checked for their high values were 4 to 9 times too high."}, "notes": ["The crystal is taken as perfectly ordered, and any mixing of its elements on one kind of site, as in a solid solution, would usually lower the conductivity, and greatly if their masses differ widely.", "The conductivity is a mean over directions, for the perfect lattice as it is at 0 K, whether or not that survives to this temperature.", "The force constants were fitted to the forces in 150 randomly displaced supercells, without the long-range forces of Born charges, which need a gap.", "Across weak bonds the value is the least sure: in three layered crystals, other random supercells moved it by 11 to 24%, and the ratio of the best direction to the worst by up to 37%.", "The forces are those of the ferromagnetic state that was calculated, at 0 K. Heat that the spins carry is left out, and so is their scattering of phonons. That scattering would lower the lattice's part, above all where the spins are disordered.", "The strongest bonds set the cubic forces' share, which says little of a loosely held atom.", "The carriers' medians are weighted by the heat that each mode carries, and that of the free path needn't be the product of the other two. These medians follow whichever modes still carry the heat, so more scattering can raise them.", "The carriers' speed along a direction is only its part that way, and the figures that name no direction are of the mean.", "Branches are counted from the lowest at each wavevector.", "The phonons' mesh has 1,089 wavevectors, and a listed mode's share of the heat is that of all its equivalent wavevectors together. The modes nearest Γ also stand for the longer waves that the mesh misses, so their shares, and those of the lowest frequencies, depend on the mesh.", "Tunnelling between branches is in the conductivity, and is left out of the shares of the heat and of the medians.", "An element's sites are numbered in the order in which the structure lists them.", "The heat capacity and the diffusivity too are the vibrations' alone.", "The supercells' electrons are smeared by 0.2 eV, which weakens any anomaly that comes from the Fermi surface.", "Wavevectors q are in the reciprocal axes of the conventional cell."], "caution": "Some of these results are doubtful; see the notes after them.", "structure": {"cell": {"a": 6.021, "c": 19.499}, "sites": [["In", "3a", 0, 0, 0], ["P", "3a", 0, 0, 0.2743], ["P", "3a", 0, 0, 0.391], ["S", "9b", 0.0094, 0.3453, 0.0851], ["S", "9b", 0.0111, 0.6677, 0.9136]], "relaxed_in": "r²SCAN+rVV10", "starting_structure": "a calculated one from the Alexandria database"}, "values": {"conductivity_W_per_m_K": 2.4, "conductivity_by_axis_W_per_m_K": {"a": 3.2, "b": 3.2, "c": 0.95}, "isotopically_pure_conductivity_W_per_m_K": 2.5, "conductivity_in_100_nm_grains_W_per_m_K": 1.6, "conductivity_by_axis_within_one_100_nm_grain_W_per_m_K": {"a": 2.1, "b": 2.1, "c": 0.59}, "frequency_below_which_heat_is_carried_in_100_nm_grains_cm-1": {"50%": 41, "90%": 72}, "percent_of_heat_by_the_lowest_three_branches_in_100_nm_grains": 91, "lattice_thermal_diffusivity_mm2_per_s": 1.5, "isochoric_heat_capacity_MJ_per_m3_K": 1.58, "heat_carriers": {"median_free_path_nm": 41, "median_speed_km_per_s": 2.3, "median_lifetime_ps": 16, "percent_of_heat_capacity_that_carries_half_the_heat": 0.81}, "heat_carriers_along_the_best_direction": {"median_speed_km_per_s": 1.9, "median_lifetime_ps": 15, "percent_of_heat_capacity_that_carries_half_the_heat": 0.54}, "heat_carriers_along_the_worst_direction": {"median_speed_km_per_s": 1.6, "median_lifetime_ps": 24, "percent_of_heat_capacity_that_carries_half_the_heat": 0.15}, "frequency_below_which_heat_is_carried_cm-1": {"50%": 34, "90%": 64}, "percent_of_heat_by_frequency_cm-1": {"0 to 20": 16, "20 to 30": 28, "30 to 40": 16, "40 to 50": 15, "50 to 60": 10, "60 to 70": 7, "70 to 80": 2, "80 to 90": 0, "over 90": 5}, "percent_of_heat_by_branch": {"1": 26, "2": 29, "3": 39, "4": 1, "5": 1, "6": 1, "7 to 27": 3}, "modes_that_carry_the_most_heat": [{"branch": 3, "at": "q = (1/11, 0, 0)", "equivalent_wavevectors": 6, "frequency_cm-1": 27, "speed_km_per_s": 4.5, "lifetime_ps": 44, "percent_of_heat": 7.7}, {"branch": 3, "at": "q = (1/11, 0, 1/3)", "equivalent_wavevectors": 6, "frequency_cm-1": 28, "speed_km_per_s": 4.2, "lifetime_ps": 31, "percent_of_heat": 4.2}, {"branch": 2, "at": "q = (1/11, 0, 0)", "equivalent_wavevectors": 6, "frequency_cm-1": 14, "speed_km_per_s": 2.4, "lifetime_ps": 69, "percent_of_heat": 3.5}, {"branch": 3, "at": "q = (0, 1/11, 1/3)", "equivalent_wavevectors": 6, "frequency_cm-1": 29, "speed_km_per_s": 4.3, "lifetime_ps": 25, "percent_of_heat": 3.5}, {"branch": 1, "at": "q = (0, 1/11, 1/3)", "equivalent_wavevectors": 6, "frequency_cm-1": 16, "speed_km_per_s": 2.3, "lifetime_ps": 56, "percent_of_heat": 2.2}, {"branch": 2, "at": "q = (0, 1/11, 1/3)", "equivalent_wavevectors": 6, "frequency_cm-1": 18, "speed_km_per_s": 2.4, "lifetime_ps": 47, "percent_of_heat": 2.1}, {"branch": 3, "at": "q = (0, 0, 1/3)", "equivalent_wavevectors": 2, "frequency_cm-1": 17, "speed_km_per_s": 2.9, "lifetime_ps": 64, "percent_of_heat": 1.7}, {"branch": 3, "at": "q = (1/11, 1/11, 0)", "equivalent_wavevectors": 6, "frequency_cm-1": 45, "speed_km_per_s": 4.0, "lifetime_ps": 16, "percent_of_heat": 1.7}], "heat_capacity_weighted_anharmonic_linewidth_percent_of_frequency": 2.3, "cubic_forces_at_classical_thermal_displacements_percent_of_harmonic": 19, "four_phonon_percent_of_heat_carrying_phonons_scattering": 7, "tunnelling_percent_of_conductivity": 3}, "ground_state": {"method": "r²SCAN+rVV10", "program": "dft", "energy_above_hull_meV_per_atom": 91, "magnetic_order": "ferromagnetic", "kind_of_order_is_decided_in_this_method": false}, "notes_on_the_results": {"notes": ["Its phonons live so long that scattering by electrons, which is left out, may well dominate. So the conductivity may be several times too high, and fall too fast with temperature.", "In r²SCAN+rVV10 the crystal has no gap, or one of under 0.1 eV. Heat that electrons carry, which is most of a good metal's, is left out, and so is their scattering of phonons. In our test, InAs, InSb and black phosphorus, whose calculated gaps are under 0.1 eV, came within 13% of their measured conductivities. Cu, TiC and θ-TaN came within 15% of the lattice's part in published calculations that have that scattering, but W was 4 times as high. Al was about 2 to 3.5 times as high as published even without it. TiN, HfN, TaC and NbC, which were checked for their high values, were 4 to 9 times as high as published lattice parts.", "The conductivity would be 8% higher without four-phonon scattering, and 3% lower in the relaxation-time approximation.", "Our own correction for the longest sound waves, which phono3py's mesh samples poorly, gives 12% of the conductivity.", "The grains' walls are taken to scatter every phonon. The conductivity in grains includes 0.08 W/(m K) of tunnelling, which was calculated again with the walls' scattering added to the modes' widths. The values by axis within one grain include tunnelling.", "Tunnelling isn't calculated again for the mean values without four-phonon scattering and with one isotope of each element, but is held at 0.08 W/(m K).", "By the fitted force constants, the lowest optical mode at Γ is 82 cm⁻¹, with 52% of its kinetic energy on S (28% on S2 and 24% on S1) and 41% on In; and the lowest mode of the waves that double the cell, at q = (0, 0, 3/2), is 24 cm⁻¹, moving the atoms mostly perpendicular to c, with 50% of its kinetic energy on S (26% on S2 and 24% on S1), 34% on In and 16% on P. Under 40 cm⁻¹ the fit can be off by tens of cm⁻¹, and can hide a weak instability. A mode can be low because its atoms are heavy, so these shares needn't show which atom is held most loosely.", "A separate calculation of its harmonic spectrum, by frozen waves, found no imaginary mode at its own wavevectors.", "The remaining notes are on the crystal's structure and ground state.", "The magnetic order is undecided, since the lowest states are too close to rank with confidence. DFT often gives a metal weak moments that the real one lacks, so this one's may not be real."]}, "run_times": {"this_property": ["Drawing of randomly displaced supercells: 1 s on 4 vCPUs (AMD EPYC).", "r²SCAN+rVV10 single point, 162 runs (spin-polarised): from 18 s (27 atoms, 36 k-points) to 2.7 min (27 atoms, 80 k-points) on 16 vCPUs, summing to 2.6 h.", "phono3py and FourPhonon, phonon Boltzmann transport with three-phonon scattering and randomly sampled four-phonon processes, after a fit of force constants to given forces (9 atoms, 1,089 three-phonon q-points): 3.4 min on 16 vCPUs (AMD EPYC).", "Together these used 42 vCPU-hours."]}}